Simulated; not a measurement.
{"formula": "CaAgTeF", "space_group": "P4/nmm", "property": "band gap under pressure", "method": {"name": "r²SCAN, from cells of slightly less and more volume with the shape and atoms relaxed, at 0 K", "program": "dft", "known_error": "In our tests of r²SCAN on nine mostly stiff crystals without moments, the gap's dE/d ln V was on average 1.0 eV from the measured one and its dE/dP 7 meV per GPa, though a soft crystal's error per GPa can be many times that."}, "notes": ["The slopes leave out spin–orbit coupling, which can change them.", "The remaining notes are on the crystal's structure and ground state.", "r²SCAN puts Cu's and Ag's filled d levels too high, so such a compound's gap is typically 0.6 to 1.1 eV too narrow, and can close.", "With spin–orbit coupling a gap in r²SCAN is usually too narrow, so it needn't be nearer the real one than the gap without."], "values": {"gap_slope_with_pressure_meV_per_GPa": 65.2, "gap_slope_with_log_volume_eV": -3.78, "least_direct_gap_slope_with_log_volume_eV": -3.73, "hydrostatic_bulk_modulus_GPa": 58.0}, "structure": {"origin_choice": 2, "cell": {"a": 4.147, "c": 9.682}, "sites": [["Ag", "2a", 0.75, 0.25, 0], ["Ca", "2c", 0.25, 0.25, 0.375], ["Te", "2c", 0.25, 0.25, 0.79], ["F", "2b", 0.75, 0.25, 0.5]], "relaxed_in": "r²SCAN", "starting_structure": "a calculated one from the Alexandria database"}, "ground_state": {"method": "r²SCAN", "program": "dft", "energy_above_hull_meV_per_atom": 38, "band_gap_eV": 1.84, "band_gap_with_spin_orbit_eV": 1.64, "magnetic_order": "none"}, "notes_on_the_results": {"notes": ["With 2% less and more volume (steps of 0.02 in ln V), and the shape and atoms relaxed, the pressure changes by +1.21 and −1.11 GPa, which is a bulk modulus of 58.0 GPa. Each 1% of volume changes a by 0.29% and c by 0.42%.", "The r²SCAN gap changes by +74 meV when squeezed and by −77 meV when stretched, so dE/d ln V is −3.78 eV and dE/dP is 65.2 meV per GPa.", "The least direct gap changes by +74 meV when squeezed and by −75 meV when stretched, so its dE/d ln V is −3.73 eV and its dE/dP is 64.3 meV per GPa."]}, "run_times": {"this_property": ["r²SCAN relaxation in a fixed cell, 7 runs (8 atoms, 256 k-points): from 11 s (1 step) to 33 s (3 steps) on 4 vCPUs (AMD EPYC), summing to 2.3 min.", "r²SCAN single point with band energies, 3 runs (8 atoms, 64 k-points): from 8 s (bands at 30 k-points) to 14 s (bands at 31 k-points) on 4 vCPUs (AMD EPYC), summing to 30 s.", "Together these used 11 vCPU-minutes."]}}